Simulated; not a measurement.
{"formula": "Ba2BiO4", "space_group": "P1", "property": "point defect", "of": {"defect": "C on O's site", "site": ["O", "1a", 0.1678, 0.1463, 0.8376]}, "method": {"name": "r²SCAN supercell at one k-point, searched from several starting structures in PBEsol, corrected for its size, and set against HSE06's band edges", "program": "VASP 6.6.1, with our DFT code for the band edges and the permittivity, and pydefect 0.10.1 for the correction", "known_error": "Twenty-four acceptors' levels were 0.26 eV from measured ones on average, and mostly too deep; formation energies were 0.5 eV off for Schottky and Frenkel pairs, nearly all in halides, and a like calculation of neutral oxygen vacancies was 0.8 eV off."}, "notes": ["O₂ is taken as no richer than at 1000 K and 1 bar, and all else is at 0 K."], "caution": "Some of these results are doubtful; see the notes after them.", "structure": {"cell": {"a": 6.223, "b": 6.202, "c": 14.113, "alpha": 102.58, "beta": 102.72, "gamma": 90.15}, "sites": [["Ba", "1a", 0, 0, 0], ["Ba", "1a", 0.0765, 0.5949, 0.2049], ["Ba", "1a", 0.2571, 0.7192, 0.4988], ["Ba", "1a", 0.3608, 0.33, 0.7046], ["Ba", "1a", 0.4715, 0.4784, 0.9981], ["Ba", "1a", 0.6008, 0.0655, 0.2035], ["Ba", "1a", 0.7262, 0.2461, 0.4979], ["Ba", "1a", 0.8286, 0.8477, 0.7054], ["Bi", "1a", 0.1631, 0.1576, 0.3516], ["Bi", "1a", 0.413, 0.9102, 0.8515], ["Bi", "1a", 0.6667, 0.6575, 0.3515], ["Bi", "1a", 0.916, 0.408, 0.8518], ["O", "1a", 0.0535, 0.4441, 0.023], ["O", "1a", 0.0491, 0.0437, 0.1922], ["O", "1a", 0.1678, 0.1463, 0.8376], ["O", "1a", 0.1688, 0.6629, 0.84], ["O", "1a", 0.2688, 0.275, 0.5112], ["O", "1a", 0.3658, 0.8406, 0.6916], ["O", "1a", 0.3941, 0.3863, 0.3307], ["O", "1a", 0.4061, 0.9184, 0.3534], ["O", "1a", 0.4531, -0.003, 0.0111], ["O", "1a", 0.63, 0.6256, 0.1806], ["O", "1a", 0.6601, 0.1586, 0.8648], ["O", "1a", 0.6593, 0.6765, 0.8617], ["O", "1a", 0.7124, 0.6956, 0.5205], ["O", "1a", 0.7844, 0.2838, 0.683], ["O", "1a", 0.9218, 0.398, 0.3492], ["O", "1a", 0.9362, 0.9281, 0.3752]], "relaxed_in": "r²SCAN", "starting_structure": "a guess, made by putting other elements into another crystal's structure, and relaxing or resizing it with learned potentials"}, "values": {"host_band_gap_eV": 0.66, "stable_charges": [0], "further_charges_may_be_stable": true, "transition_levels": [], "formation_energy_with_fermi_level_at_valence_band_top_eV": {"0": 6.49}, "formation_energy_with_fermi_level_in_mid_gap_eV": 6.49, "growth_for_these_energies": {"favours_the_defect": "most", "chemical_potentials_from_elements_at_0_K_eV": {"C": -4.14, "O": -1.3}, "in_equilibrium_with": ["solid BaO from the Materials Project", "solid Ba₃Bi₂O₆ (structure by analogy)", "solid BaCO₃ from the Materials Project"]}}, "ground_state": {"method": "r²SCAN", "program": "our DFT code", "energy_above_hull_meV_per_atom": 0, "magnetic_order": "none"}, "notes_on_the_results": {"notes": ["Charges from 0 to −2 were calculated, in a supercell of 112 atoms whose images lie 12.4 Å apart. There, at one mean-value k-point, away from Γ, VASP relaxed ten defect structures with PBEsol, and then, with r²SCAN, the best at each charge that the defect held. A relaxation stops, often at its first step in the second functional, once it is predicted to gain under 4 meV more in the first or 8 meV in the second, and that gain is counted. One that runs out of steps may have up to 50 meV left. The size correction (after Kumagai and Oba) uses a static permittivity of 20 to 31 by axis. Of three sites it is on the one that is lowest at a charge of −2, by 0.00 and 0.52 eV in PBEsol. Its other charges were started only there, and on another site its levels may differ. Of the 16 sites that O has, only three were calculated.", "Aligned by the mean electrostatic potential, HSE06's valence-band top lies 0.31 eV below r²SCAN's, and its conduction-band bottom 0.11 eV above r²SCAN's, whose gap is 0.25 eV with the supercell's settings. These values leave out spin–orbit coupling, which narrows the ground state's gap by 0.06 eV. Unless it is said below, a deep level stays put while those edges move, so its depth changes by that edge's shift.", "The defect is neutral at every Fermi level, with no level in the gap.", "At a charge of 0, it has 2 O at 1.31 Å, where O had 2 Bi at 2.12 to 2.27 Å (of which 2 Bi are now 2.74 to 3.83 Å away), and lies 2.5 Å off the site, and one O atom has moved 2.0 Å off its site.", "No run was made at a positive charge, since the search stops where PBEsol shows no level of the defect's own for more holes, so such a state isn't ruled out.", "With the Fermi level at the valence-band top, the formation energy is 11.40 eV at a charge of −2. By these runs that charge is never stable, and in a larger cell the defect may not keep it.", "At a charge of 0 it has moved so far that it is really an interstitial beside a vacancy. Only the nearest neighbours are listed, so longer bonds may be left out.", "The remaining notes are on the crystal's structure and ground state.", "In r²SCAN, a gap as narrow as this crystal's is often half the real one, or less."]}, "run_times": {"this_property": ["Our DFT code, r²SCAN single point (28 atoms, 24 k-points): 12 s on 16 vCPUs (AMD EPYC).", "Our DFT code, HSE06 single point with band energies (28 atoms, 32 k-points, bands at 4 k-points): 8.2 min on 32 vCPUs (AMD EPYC).", "Our DFT code, r²SCAN single point with band energies (28 atoms, 50 k-points, bands at 4 k-points): 29 s on 16 vCPUs (AMD EPYC).", "Our DFT code, r²SCAN DFPT Γ-point phonons, permittivity and Born charges with their ground state (28 atoms, 50 k-points, 147-point k-mesh for the density and further k-points of its own for the field's response): 24 min on 16 vCPUs (AMD EPYC).", "pydefect, finite-size charge corrections, 9 runs: 2 to 4 s each on 4 vCPUs (AMD EPYC), summing to 24 s.", "Its runs, timed or not, include those on the perfect crystal, and any on an element, but not those behind its hull of competing phases."]}}